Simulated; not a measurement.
{"formula": "Sc3HfIr2", "space_group": "Pmc2_1", "property": "electric field gradients and quadrupole couplings", "method": {"name": "r²SCAN", "program": "dft", "known_error": "These runs use's own PAW data, which differ from the ground state's."}, "notes": ["The gradients are for atoms at rest. Vzz is the tensor's principal value of largest size. A coupling is the size of eQVzz/h, for the isotope's tabulated quadrupole moment Q (Stone, IAEA, INDC(NDS)-0833, 2021). A site's number counts its element's sites in the structure's order.", "Spin–orbit coupling is left out, which can move the gradients at and beside Hf and Ir. In our tests it moved some heavy elements' by next to nothing, and Bi's in Bi₂Se₃ by over half."], "caution": "Some of these results are doubtful; see the notes after them.", "values": {"sites": {"Sc1": {"Vzz_1e21_V_per_m2": 0.4, "asymmetry": 0.83, "isotope": "45Sc", "quadrupole_coupling_size_MHz": 2.11, "highest_NQR_line_MHz": 0.419}, "Sc2": {"Vzz_1e21_V_per_m2": 1.24, "asymmetry": 0.93, "isotope": "45Sc", "quadrupole_coupling_size_MHz": 6.62, "highest_NQR_line_MHz": 1.29}, "Sc3": {"Vzz_1e21_V_per_m2": -2.41, "asymmetry": 0.27, "isotope": "45Sc", "quadrupole_coupling_size_MHz": 12.8, "highest_NQR_line_MHz": 2.72}, "Hf": {"Vzz_1e21_V_per_m2": -4.75, "asymmetry": 0.5, "isotope": "177Hf", "quadrupole_coupling_size_MHz": 387, "highest_NQR_line_MHz": 80.7}, "Ir1": {"Vzz_1e21_V_per_m2": -20.1, "asymmetry": 0.67, "Vzz_axis": "along a", "isotope": "191Ir", "quadrupole_coupling_size_MHz": 397, "highest_NQR_line_MHz": 213}, "Ir2": {"Vzz_1e21_V_per_m2": 8.95, "asymmetry": 0.8, "Vzz_axis": "at 43° to its shortest bond (to Hf)", "isotope": "191Ir", "quadrupole_coupling_size_MHz": 177, "highest_NQR_line_MHz": 97.2}}}, "structure": {"cell": {"a": 4.368, "b": 8.248, "c": 6.596}, "sites": [["Sc", "2a", 0, 0.0869, 0], ["Sc", "2a", 0, 0.3248, 0.3668], ["Sc", "2b", 0.5, 0.1727, 0.6565], ["Hf", "2b", 0.5, 0.4194, 0.0199], ["Ir", "2a", 0, 0.3544, 0.7746], ["Ir", "2b", 0.5, 0.1581, 0.247]], "relaxed_in": "r²SCAN", "starting_structure": "a calculated one from the Alexandria database"}, "ground_state": {"method": "r²SCAN", "program": "dft", "energy_above_hull_meV_per_atom": 51, "magnetic_order": "none"}, "notes_on_the_results": {"notes": ["By Löwdin's projections in the DFT code, Ir1's d orbitals hold 8.12 electrons, and dxy + dx²−y² − (dxz + dyz)/2 − dz² is +0.07, with z along the axis of Vzz; Ir2's d orbitals hold 8.15 electrons, and dxy + dx²−y² − (dxz + dyz)/2 − dz² is −0.01, with z along the axis of Vzz. These counts move charge from anions to cations, so they compare only between sites with like neighbours, and to about 0.03 electron. A positive imbalance makes Vzz more positive, but uneven p orbitals, which aren't counted, often outweigh it.", "The gradient at Ir1 and Ir2 is less sure than the known error says.", "At Sc1, Sc2, Sc3 and Hf, a coarser mesh of k-points may change the gradient by up to a quarter, or by 0.04 × 10²¹ V/m² where it is small.", "Where the asymmetry is near 1, Vzz's sign and axis say little."]}, "run_times": {"this_property": ["r²SCAN single point with electric field gradients (12 atoms, 792 k-points): 5.2 min on 4 vCPUs (Intel Xeon).", "r²SCAN single point with electric field gradients on a coarser k-mesh as a check (12 atoms, 400 k-points): 40 s on 4 vCPUs (Intel Xeon).", "r²SCAN single point (12 atoms, 400 k-points): 26 s on 16 vCPUs (AMD EPYC).", "Together these used 30 vCPU-minutes."]}}